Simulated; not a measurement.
{"property": "energy of a planar fault", "host": "InP", "host_structure": "wurtzite", "fault": "inversion domain boundary of the type IDB* on (1 0 -1 0)", "series": ["The inversion domain boundary of the type IDB* on (1 0 -1 0) in wurtzite crystals", "Planar faults in wurtzite InP"], "definition": "The energy is the excess over the perfect crystal, for each unit of the fault's area. The two elements change places across the boundary, and one side is shifted by c/2, so that as built no like atoms bond.", "method": "r²SCAN, with plane waves and PAW, in a periodic cell of 64 atoms with no vacuum, and two boundaries in its 58 Å. The learned potential PET-MAD relaxed 4 shaken starts, and 4 in cells doubled in the plane. r²SCAN relaxed the ideal structure, the potential's lowest and a shake of the best, with the atoms and the cell's third vector free. No atom was added or removed. The plane waves faded out smoothly about a cutoff of 360 eV, with Gaussian smearing of 0.01 eV, and energies are taken to zero width. It was relaxed on 7×4×1 k-points, and its energy is on 11×7×1. The DFT code's search for lower electronic states ran on each final structure, and included magnetic ones. HSE06, PBEsol and LDA repeated it as single points on r²SCAN's structures, at 300, 300 and 300 eV. The structures were scaled by 0.995 for PBEsol and 0.986 for LDA, which brings the pure host to that functional's own volume. HSE06 took the coarser mesh, and its energies add r²SCAN's change from that to the finer one. TASK gave band edges alone. There is no spin–orbit coupling, and no vibration or temperature. Neighbours are listed out to 3.12 Å, or to 1.22 times the nearest one's distance if that is more.", "known_errors": "Boundaries of this sort haven't been checked against measurements. Cells half as long again moved 14 faults' energies by 1.2 mJ/m² (0.5%) on average, and at most by 9 (2.5%). A search with about three times the starts changed none of 19 boundaries drawn at random.", "fault_energy_mJ_per_m2": {"r2SCAN": 176, "HSE06": 166, "PBEsol": 169, "LDA": 186}, "agreement": "The methods agree on the sign. They span 20, or 11% of their mean size.", "band_edges": {"about": "These are one-electron levels of the repeated cell, with no exciton. Each shift is from the perfect crystal's edge, aligned by the atoms' potentials midway between faults, and a narrowing over the gap means that the bands overlap. r²SCAN looked for the edges at the crystal's valleys and along lines of the plane's zone, and the other functionals took its best k-points, which are in the cell's first two reciprocal vectors. A share is a level's within 4 Å of a fault's middle, where 25% of the atoms lie. A level that the fault binds weakly or repels depends on the faults' spacing. A shift away from the gap comes from the repetition, and a lone fault has none. Against 12 measured falls of an exciton's energy at stacking faults, HSE06's narrowing had a median error of 23% (0.03 eV). It was within 15% for six of seven faults in 4H-SiC and 78% too large for the (4,1) fault, and 31 to 52% too small in GaN, ZnO and GaAs. Other boundaries' levels weren't checked. Cells half as long again moved five narrowings by 0.02 eV (14%) on average, and more than doubled 3C-SiC's, which is polar.", "HSE06": {"perfect_gap_eV": 1.414, "narrowing_eV": -0.033, "last_filled_level": {"shift_eV": -0.01, "share_near_a_fault": 0.2, "k_in_the_plane": [0.0, 0.0]}, "first_empty_level": {"shift_eV": 0.023, "share_near_a_fault": 0.22, "k_in_the_plane": [0.0, 0.0]}}, "r2SCAN": {"perfect_gap_eV": 1.1, "narrowing_eV": -0.03, "last_filled_level": {"shift_eV": -0.008, "share_near_a_fault": 0.2, "k_in_the_plane": [0.0, 0.0]}, "first_empty_level": {"shift_eV": 0.022, "share_near_a_fault": 0.22, "k_in_the_plane": [0.0, 0.0]}}, "TASK": {"perfect_gap_eV": 1.904, "narrowing_eV": -0.031, "last_filled_level": {"shift_eV": -0.005, "share_near_a_fault": 0.29, "k_in_the_plane": [0.0, 0.0]}, "first_empty_level": {"shift_eV": 0.026, "share_near_a_fault": 0.21, "k_in_the_plane": [0.0, 0.0]}}, "agreement_on_the_narrowing": "The methods agree on the sign. They span 0.003, or 10% of their mean size."}, "at_the_fault_r2SCAN": {"energy_for_each_cell_of_the_plane_meV": 313.2, "area_of_that_cell_ang2": 28.54, "on_the_coarser_mesh_mJ_per_m2": 176, "expansion_along_the_normal_ang": 0.09, "nearest_inequivalent_atoms": [{"element": "In", "height_ang": -4.87, "neighbours_ang": "3 P at 2.555, 1 P at 2.561", "bader_charge_e": 0.98}, {"element": "P", "height_ang": -4.85, "neighbours_ang": "2 In at 2.556, 2 In at 2.561", "bader_charge_e": -0.98}, {"element": "P", "height_ang": -2.47, "neighbours_ang": "2 In at 2.540, 1 In at 2.550, 1 In at 2.558", "bader_charge_e": -0.98}, {"element": "In", "height_ang": -2.43, "neighbours_ang": "2 P at 2.538, 1 P at 2.550, 1 P at 2.561", "bader_charge_e": 0.99}, {"element": "In", "height_ang": -1.32, "neighbours_ang": "2 P at 2.540, 2 P at 2.576", "bader_charge_e": 0.99}, {"element": "P", "height_ang": -1.26, "neighbours_ang": "2 In at 2.538, 2 In at 2.576", "bader_charge_e": -1.0}]}, "starts_on_the_coarser_mesh_r2SCAN": [{"start": "the ideal structure", "atoms": 64, "energy_mJ_per_m2": 176, "sideways_move_from_the_ideal_ang": 0.13, "ended": "as the one given"}, {"start": "the potential's lowest", "atoms": 64, "energy_mJ_per_m2": 176, "sideways_move_from_the_ideal_ang": 0.12}, {"start": "a shake of the best", "atoms": 64, "energy_mJ_per_m2": 176, "sideways_move_from_the_ideal_ang": 0.13}], "perfect_crystal_r2SCAN": {"space_group": "P6_3mc (186)", "unstrained_cell_to_which_the_indices_refer": {"a_ang": 4.169, "b_ang": 4.169, "c_ang": 6.846, "alpha": 90.0, "beta": 90.0, "gamma": 120.0}, "bulk_modulus_at_fixed_shape_and_sites_GPa": 68, "unstrained_gap_eV": 1.1, "atoms": [{"element": "In", "neighbours_ang": "3 P at 2.556, 1 P at 2.564", "bader_charge_e": 0.98}, {"element": "P", "neighbours_ang": "3 In at 2.556, 1 In at 2.564", "bader_charge_e": -0.98}]}, "structure_r2SCAN": {"space_group": "Pbam (55)", "cell_ang": [[4.169, 0.0, 0.0], [0.0, 6.845, 0.0], [0.0, 0.0, 57.946]], "atoms_ang": ["In 0.000 6.773 1.115", "P 0.000 4.210 1.112", "In 2.084 3.350 2.315", "P 2.084 0.787 2.319", "In 2.084 6.773 4.726", "P 2.084 4.209 4.721", "In 0.000 3.349 5.923", "P 0.000 0.786 5.931", "In 0.000 6.774 8.340", "P 0.000 4.210 8.329", "In 2.084 3.344 9.526", "P 2.084 0.783 9.547", "In 2.084 6.773 11.962", "P 2.084 4.224 11.927", "In 0.000 3.342 13.080", "P 0.000 0.768 13.141", "P 0.000 3.497 15.652", "In 0.000 0.923 15.713", "P 2.084 6.886 16.866", "In 2.084 4.337 16.831", "P 2.084 3.482 19.246", "In 2.084 0.920 19.267", "P 0.000 6.901 20.464", "In 0.000 4.336 20.453", "P 0.000 3.479 22.862", "In 0.000 0.916 22.870", "P 2.084 6.901 24.072", "In 2.084 4.337 24.067", "P 2.084 3.478 26.474", "In 2.084 0.915 26.478", "P 0.000 6.901 27.681", "In 0.000 4.337 27.678", "P 0.000 3.478 30.085", "In 0.000 0.914 30.088", "P 2.084 6.901 31.292", "In 2.084 4.337 31.288", "P 2.084 3.478 33.694", "In 2.084 0.914 33.699", "P 0.000 6.902 34.904", "In 0.000 4.338 34.896", "P 0.000 3.478 37.302", "In 0.000 0.913 37.313", "P 2.084 6.904 38.520", "In 2.084 4.343 38.499", "P 2.084 3.464 40.900", "In 2.084 0.914 40.935", "P 0.000 6.920 42.114", "In 0.000 4.346 42.053", "In 0.000 6.765 44.687", "P 0.000 4.191 44.625", "In 2.084 3.351 45.804", "P 2.084 0.801 45.839", "In 2.084 6.767 48.240", "P 2.084 4.206 48.219", "In 0.000 3.351 49.426", "P 0.000 0.787 49.437", "In 0.000 6.772 51.843", "P 0.000 4.208 51.835", "In 2.084 3.350 53.040", "P 2.084 0.787 53.045", "In 2.084 6.773 55.451", "P 2.084 4.209 55.447", "In 0.000 3.350 56.651", "P 0.000 0.787 56.654"]}, "run_times": ["r²SCAN relaxation of the perfect crystal, in the DFT code (4 atoms): 10 s on 8 vCPUs (AMD EPYC).", "a search of a boundary's structures on the learned potential PET-MAD (64 atoms): 66 s on 16 vCPUs (AMD EPYC).", "r²SCAN relaxation of a fault, with single points of it and of the perfect crystal, in the DFT code (64 atoms): 790 s on 16 vCPUs (Intel Xeon).", "HSE06 single points on r²SCAN's structures, in the DFT code (64 atoms): 668 s on 16 vCPUs (Intel Xeon).", "PBEsol search for the perfect crystal's volume, in the DFT code (4 atoms): 5 s on 8 vCPUs (AMD EPYC).", "PBEsol single points on r²SCAN's structures, in the DFT code (64 atoms): 481 s on 16 vCPUs (Intel Xeon).", "LDA search for the perfect crystal's volume, in the DFT code (4 atoms): 5 s on 8 vCPUs (AMD EPYC).", "LDA single points on r²SCAN's structures, in the DFT code (64 atoms): 142 s on 16 vCPUs (Intel Xeon).", "TASK single points on r²SCAN's structures, in the DFT code (64 atoms): 512 s on 16 vCPUs (Intel Xeon)."]}